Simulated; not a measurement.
{"formula": "TeO3", "space_group": "P6_322", "property": "infrared spectrum", "method": {"name": "r²SCAN, from the harmonic vibrations at Γ and the Born charges", "program": "dft", "known_error": "In our tests of r²SCAN on 200 measured infrared and Raman lines of 41 crystals, half of the frequencies were within 1.6% and nine in ten within 7%, soft ones worst, but no intensity was compared with a measurement."}, "notes": ["Only a few kinds of bond are examined in naming a mode's motion, so it may also stretch others.", "The lines are at their harmonic, transverse frequencies. Stability away from Γ wasn't calculated. Intensities are areas, averaged over directions and for a mole of the formula as it's written. A relative one has the largest as 100, and is null where symmetry forbids the line. Brackets give the direction of the field that is absorbed. Only the main shares of the kinetic energy are given.", "The values leave out spin–orbit coupling."], "caution": "Some of these results are doubtful; see the notes after them.", "values": {"infrared_active_lines": 5, "strongest_line_cm-1": 698, "its_intensity_km_per_mol": 1090, "total_intensity_km_per_mol": 3594, "highest_polar_longitudinal_frequency_cm-1": 832, "lines": [{"frequency_cm-1": 221, "symmetry": "A2 (∥ c)", "relative_intensity": 36, "raman_active": false, "kinetic_energy": "O 81%, Te 19%"}, {"frequency_cm-1": 242, "symmetry": "E2", "relative_intensity": null, "raman_active": true, "kinetic_energy": "O 67%, Te 33%"}, {"frequency_cm-1": 287, "symmetry": "B1", "relative_intensity": null, "raman_active": false, "kinetic_energy": "Te 60%, O 40%"}, {"frequency_cm-1": 293, "symmetry": "E2", "relative_intensity": null, "raman_active": true, "kinetic_energy": "Te 56%, O 44%"}, {"frequency_cm-1": 296, "symmetry": "E1 (⊥ c)", "relative_intensity": 52, "raman_active": true, "kinetic_energy": "O 87%"}, {"frequency_cm-1": 436, "symmetry": "B1", "relative_intensity": null, "raman_active": false, "kinetic_energy": "O 60%, Te 40%"}, {"frequency_cm-1": 437, "symmetry": "A1", "relative_intensity": null, "raman_active": true, "kinetic_energy": "O 100%"}, {"frequency_cm-1": 448, "symmetry": "E2", "relative_intensity": null, "raman_active": true, "kinetic_energy": "O 89%"}, {"frequency_cm-1": 469, "symmetry": "B2", "relative_intensity": null, "raman_active": false, "kinetic_energy": "O 100%"}, {"frequency_cm-1": 477, "symmetry": "E1 (⊥ c)", "relative_intensity": 51, "raman_active": true, "kinetic_energy": "O 89%"}, {"frequency_cm-1": 632, "symmetry": "E2", "relative_intensity": null, "raman_active": true, "kinetic_energy": "O 99%", "motion": "stretches Te–O"}, {"frequency_cm-1": 658, "symmetry": "A2 (∥ c)", "relative_intensity": 91, "raman_active": false, "kinetic_energy": "O 92%", "motion": "stretches Te–O"}, {"frequency_cm-1": 698, "symmetry": "E1 (⊥ c)", "relative_intensity": 100, "raman_active": true, "kinetic_energy": "O 97%", "motion": "stretches Te–O"}, {"frequency_cm-1": 802, "symmetry": "B2", "relative_intensity": null, "raman_active": false, "kinetic_energy": "O 100%", "motion": "stretches Te–O"}]}, "structure": {"cell": {"a": 4.77, "c": 4.45}, "sites": [["Te", "2c", "1/3", "2/3", 0.25], ["O", "6g", 0.3395, 0, 0]], "relaxed_in": "r²SCAN", "starting_structure": "a calculated one from the Open Quantum Materials Database"}, "ground_state": {"method": "r²SCAN", "program": "dft", "energy_above_hull_meV_per_atom": 76, "magnetic_order": "none"}, "notes_on_the_results": {"notes": ["By symmetry, the optical modes are A1 + 4E2, seen in Raman spectra alone; 2A2, seen in infrared spectra alone; 3E1, seen in both Raman and infrared spectra; and 2B1 + 2B2, seen in neither.", "The second strongest line, at 658 cm⁻¹, is 91% as strong as the strongest, so a small error could make them change places.", "The Born charges, as means over directions and each element's atoms, are 5.93 for Te and −1.98 for O. A line's dipole needn't follow from the mean Born charges, since their principal values run from −3.51 to −1.19 for O.", "The remaining notes are on the crystal's structure and ground state.", "The crystal lies 76 meV per atom above another structure of this formula, a measured one (COD 7035629) in space group R-3c.", "At its size, the gap in r²SCAN is typically 20 to 40% too narrow, by our tests, and can be under half the real one."]}, "run_times": {"this_property": ["r²SCAN DFPT Γ-point phonons, permittivity and Born charges with their ground state (8 atoms, 7×7×7 k-mesh, further k-points of its own for the field's response): 36 s on 16 vCPUs (Intel Xeon)."]}}